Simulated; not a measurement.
{"material": "amorphous SiO₂/largely crystalline HfO₂ with an oxide layer of 50% Sr and 50% Ta", "family": "dipole layers between amorphous silica and largely crystalline hafnia", "design": {"dopant": "Ta", "codopant": "Sr", "share": 50}, "added_cations_1e14_per_cm2": {"Sr": 3.63, "Ta": 3.63}, "method": "Learned potentials made this structure. NEP89 quenched the two films, and PET-MAD relaxed them, and then, with every mass set to 25 u, melted the middle of the stack at 5000 K, held it at 3200 K for 4.5 ps, cooled it to 1400 K in 9 ps and then to 100 K, and relaxed it. r²SCAN at 500 eV (PAW, Γ point, dipole correction) then relaxed it for up to 12 steps, towards 0.12 eV/Å. Atoms tagged 0 stayed where the potentials put them, and those tagged 2 moved as one body. The undoped stacks' and crystalline oxides' values were calculated beforehand in the DFT code, with the same PAW files. A threshold shift is the vacuum step of a blank, which is the same stack with a layer of HfO₂, less this stack's.", "check_against_measurements": "This method missed its check: for six elements, differences between mean shifts were 0.32 V off, where 0.25 was allowed and predicting no change gives 0.44. That supports a large change's direction, and not its size. The other quantities are unchecked. Measured with Sr alone, in other stacks: the most negative of five caps of unknown dose (Kirsch et al., Applied Physics Letters, 2008), whose shifts were 0.25 to 0.6 V in size (Sivasubramani et al., VLSI Symposium 2007).", "limits": "There is no silicon channel, gate metal or fixed charge, and the layer was put at the interface by hand. The potentials have no explicit long-range electrostatics. PET-MAD's energies favour large dipoles more than r²SCAN's do, so it probably exaggerates differences between layers. The slab's free faces can set its gap. The melt's height is fixed by an assumed volume for each oxide, which the added thickness mostly repeats.", "note": "This is one small glass. Its step scatters from glass to glass by 0.6 to 1.2 V, depending on the layer, so only the mean of many is a prediction. A state's shares are as the DFT code divides it among the atoms, and another division would give other shares.", "zero_of_the_shifts": "The blank only adds HfO₂ to HfO₂, which should shift nothing, yet its vacuum step lies 0.26 ± 0.05 V from that of the stack with no layer, for an unknown cause. So the zero of these shifts is unsure by about that much, and those from the blank were mostly more negative than the measured ones.", "threshold_shift_of_all_cells_V": {"mean": -0.627, "standard_error": 0.074, "cells": 128, "mean_from_the_stack_with_no_layer": -0.362}, "r2SCAN": {"vacuum_step_hafnia_less_silica_eV": -1.172, "slab_gap_eV": 4.219, "highest_filled_state_shares": {"Si": 0.04, "O": 0.96, "Hf": 0.0, "Ta": 0.0, "Sr": 0.0}, "lowest_empty_state_shares": {"Si": 0.0, "O": 0.37, "Hf": 0.3, "Ta": 0.32, "Sr": 0.02}, "threshold_shift_V": -0.606, "largest_force_left_eV_per_angstrom": 0.669, "dopants": {"Sr": {"effective_coordination_number": 5.78, "oxygen_bond_angstrom": 2.6, "share_of_its_oxygens_on_Si": 0.36, "share_of_its_oxygens_on_Hf": 0.45}, "Ta": {"effective_coordination_number": 4.4, "oxygen_bond_angstrom": 1.903, "share_of_its_oxygens_on_Si": 0.11, "share_of_its_oxygens_on_Hf": 0.67}}, "Si_O_Si_bridges": 48, "oxygens_on_one_Si": 2, "O_O_bonds": 0}, "structure_from_the_learned_potentials": {"cell_angstrom": [10.5, 10.5, 30.0], "elements": "Si O O Si O O O O O O O O O O Si O O O O Si O Si O Si O O O Si O O Si O Si Si O O O O O Si O O Si Si Si Si Si O O O O O O Si Si O O O Si Si Si Si O O O O O O Si Si O O O O O Hf O O Hf Hf O O O Hf Hf O Hf O Hf O O Hf O O O O O O O O O O Hf Hf O Hf O Hf Hf Hf O O Hf O O O O O O O O Hf O O O O O O Hf O O Hf O Hf Hf O Hf O Hf Hf Hf O O O Ta O Ta Sr O Ta O Sr O O O O O O Sr Sr Ta O O O O O", "tags": "0110000011001011011111110101001001100110111010111110011011000011000001101222211212122212221112222212212111211111211122111211212112221111222121221111111111111111111111", "positions_angstrom": [[5.218, 5.362, 8.233], [1.002, 6.116, 12.062], [8.012, 3.823, 9.555], [4.324, 3.213, 6.344], [1.137, 1.319, 6.16], [6.629, 0.207, 6.362], [0.399, 10.289, 8.314], [4.559, 6.758, 7.674], [2.322, 4.517, 10.178], [2.463, 0.986, 12.858], [2.836, 3.386, 5.702], [2.194, 7.564, 6.89], [0.779, 8.141, 10.278], [7.838, 1.337, 8.48], [1.463, 3.283, 9.562], [9.262, 6.099, 10.311], [4.456, 1.588, 6.473], [9.039, 8.767, 10.055], [5.69, 6.867, 12.072], [8.993, 1.387, 12.413], [5.307, 5.391, 9.866], [4.438, 9.812, 9.645], [3.759, 0.36, 10.668], [6.221, 2.559, 12.141], [0.028, 6.51, 5.742], [10.445, 2.006, 12.794], [10.154, 7.907, 7.895], [9.854, 7.504, 10.895], [5.563, 3.87, 5.468], [4.366, 4.037, 7.767], [1.464, 2.142, 12.215], [4.326, 9.26, 6.522], [7.028, 4.199, 6.17], [9.292, 4.81, 9.324], [9.401, 7.82, 12.446], [3.38, 8.829, 8.886], [7.637, 2.713, 6.378], [5.482, 8.888, 10.475], [5.016, 1.627, 12.71], [1.472, 2.885, 6.439], [3.642, 5.492, 12.112], [6.908, 8.988, 12.738], [5.549, 8.497, 12.051], [0.607, 7.782, 6.572], [2.107, 5.025, 11.745], [0.201, 0.11, 6.693], [8.417, 8.896, 13.238], [5.85, 4.168, 12.252], [1.953, 3.624, 12.623], [9.011, 10.385, 13.011], [9.719, 5.942, 15.605], [1.792, 2.91, 8.03], [9.182, 0.542, 6.381], [5.132, 5.463, 11.473], [7.829, 2.22, 9.805], [9.522, 5.233, 7.791], [6.404, 2.153, 10.589], [1.558, 2.018, 10.592], [10.381, 8.952, 9.127], [7.81, 1.194, 6.878], [5.103, 0.162, 6.914], [3.623, 8.076, 7.461], [10.448, 3.776, 9.719], [8.894, 1.495, 10.799], [5.194, 0.178, 8.522], [0.514, 9.245, 5.858], [6.644, 5.122, 7.465], [0.252, 3.848, 5.966], [9.777, 5.136, 6.204], [3.917, 0.475, 12.277], [9.719, 1.316, 15.524], [8.309, 4.967, 5.482], [9.144, 9.49, 18.842], [5.478, 8.471, 22.707], [5.48, 5.752, 22.523], [1.982, 7.006, 24.104], [1.981, 5.753, 22.523], [7.158, 2.61, 17.163], [7.164, 8.612, 18.954], [5.476, 1.751, 24.096], [7.197, 4.56, 20.863], [3.726, 0.458, 24.461], [5.193, 7.639, 19.534], [7.227, 9.589, 22.993], [0.229, 4.344, 23.01], [1.976, 3.226, 22.714], [3.772, 8.982, 19.124], [7.225, 2.898, 24.53], [8.975, 1.751, 24.099], [8.978, 3.229, 22.718], [7.897, 1.918, 20.085], [0.302, 3.194, 19.141], [5.331, 2.208, 19.062], [7.227, 8.153, 24.527], [1.972, 0.503, 22.509], [8.982, 5.757, 22.529], [8.975, 0.504, 22.51], [1.98, 8.473, 22.706], [0.659, 3.576, 16.934], [0.226, 2.898, 24.532], [5.476, 0.5, 22.509], [3.716, 4.94, 20.764], [3.728, 4.341, 23.003], [1.821, 0.621, 20.443], [0.218, 4.547, 20.876], [5.594, 5.905, 20.42], [3.73, 8.155, 24.525], [1.836, 5.906, 20.452], [8.969, 5.754, 20.336], [9.048, 0.408, 20.402], [1.876, 9.994, 18.709], [9.017, 4.31, 18.852], [5.479, 7.005, 24.105], [4.633, 7.591, 14.672], [1.024, 6.902, 17.34], [1.819, 4.665, 18.883], [7.225, 0.456, 24.466], [3.732, 5.71, 24.478], [5.55, 4.748, 18.804], [10.0, 1.432, 18.256], [3.486, 4.914, 17.041], [3.729, 9.589, 22.989], [7.424, 7.014, 20.257], [0.187, 1.857, 20.666], [7.229, 5.71, 24.483], [5.448, 9.946, 18.403], [8.979, 8.476, 22.715], [0.329, 9.751, 20.842], [7.09, 3.315, 19.065], [5.479, 3.225, 22.711], [0.236, 5.71, 24.486], [1.975, 1.751, 24.097], [4.012, 2.275, 16.896], [3.826, 3.496, 18.512], [5.733, 1.151, 17.272], [7.417, 9.672, 20.726], [0.23, 9.591, 22.991], [0.224, 0.456, 24.466], [8.981, 7.008, 24.111], [0.501, 8.398, 18.599], [7.228, 4.343, 23.008], [8.507, 8.359, 14.763], [3.726, 2.899, 24.527], [0.233, 8.154, 24.525], [1.628, 5.236, 16.739], [6.458, 7.938, 16.89], [8.172, 6.889, 16.103], [1.931, 1.038, 16.692], [8.598, 7.169, 17.928], [9.317, 0.245, 16.934], [4.366, 9.46, 12.725], [0.723, 7.302, 14.208], [7.487, 10.426, 17.004], [3.418, 8.625, 17.076], [2.043, 5.52, 14.97], [2.281, 2.179, 19.12], [7.061, 5.493, 15.675], [0.142, 9.402, 16.707], [8.882, 3.591, 15.699], [4.585, 5.227, 14.881], [4.947, 8.723, 16.047], [3.526, 9.984, 20.829], [10.496, 6.998, 20.064], [5.046, 0.052, 15.628], [2.383, 7.565, 19.572], [7.662, 2.266, 12.941]]}, "structure_after_r2SCAN": {"cell_angstrom": [10.5, 10.5, 30.0], "elements": "Si O O Si O O O O O O O O O O Si O O O O Si O Si O Si O O O Si O O Si O Si Si O O O O O Si O O Si Si Si Si Si O O O O O O Si Si O O O Si Si Si Si O O O O O O Si Si O O O O O Hf O O Hf Hf O O O Hf Hf O Hf O Hf O O Hf O O O O O O O O O O Hf Hf O Hf O Hf Hf Hf O O Hf O O O O O O O O Hf O O O O O O Hf O O Hf O Hf Hf O Hf O Hf Hf Hf O O O Ta O Ta Sr O Ta O Sr O O O O O O Sr Sr Ta O O O O O", "tags": "0110000011001011011111110101001001100110111010111110011011000011000001101222211212122212221112222212212111211111211122111211212112221111222121221111111111111111111111", "positions_angstrom": [[5.218, 5.362, 8.233], [0.984, 6.375, 11.811], [8.0, 3.878, 9.542], [4.324, 3.213, 6.344], [1.137, 1.319, 6.16], [6.629, 0.207, 6.362], [0.399, 10.289, 8.314], [4.559, 6.758, 7.674], [2.269, 4.662, 10.072], [2.438, 1.243, 12.878], [2.836, 3.386, 5.702], [2.194, 7.564, 6.89], [0.953, 8.194, 10.149], [7.838, 1.337, 8.48], [1.462, 3.362, 9.523], [9.386, 6.092, 10.321], [4.456, 1.588, 6.473], [9.174, 8.703, 10.159], [5.756, 6.914, 12.123], [9.005, 1.502, 12.321], [5.351, 5.433, 9.842], [4.425, 9.813, 9.691], [3.7, 0.45, 10.626], [6.208, 2.675, 12.081], [0.028, 6.51, 5.742], [10.39, 2.282, 12.667], [10.154, 7.907, 7.895], [10.221, 7.386, 10.963], [5.563, 3.87, 5.468], [4.366, 4.037, 7.767], [1.442, 2.376, 12.183], [4.326, 9.26, 6.522], [7.028, 4.199, 6.17], [9.308, 4.833, 9.326], [9.627, 7.917, 12.439], [3.38, 8.829, 8.886], [7.637, 2.713, 6.378], [5.33, 8.923, 10.695], [4.956, 1.817, 12.63], [1.472, 2.885, 6.439], [3.639, 5.658, 11.97], [7.063, 9.188, 12.521], [5.552, 8.597, 12.351], [0.607, 7.782, 6.572], [2.105, 5.232, 11.611], [0.201, 0.11, 6.693], [8.558, 9.014, 13.028], [5.862, 4.287, 12.214], [1.835, 3.904, 12.57], [9.192, 10.511, 12.906], [10.107, 6.215, 15.431], [1.792, 2.91, 8.03], [9.182, 0.542, 6.381], [5.166, 5.593, 11.422], [7.808, 2.275, 9.76], [9.522, 5.233, 7.791], [6.384, 2.23, 10.545], [1.65, 2.16, 10.598], [10.381, 8.952, 9.127], [7.81, 1.194, 6.878], [5.103, 0.162, 6.914], [3.623, 8.076, 7.461], [10.428, 3.743, 9.689], [8.887, 1.55, 10.729], [5.194, 0.178, 8.522], [0.514, 9.245, 5.858], [6.644, 5.122, 7.465], [0.252, 3.848, 5.966], [9.777, 5.136, 6.204], [3.87, 0.654, 12.22], [10.226, 1.602, 15.17], [8.309, 4.967, 5.482], [9.307, 9.823, 18.298], [5.775, 8.815, 22.194], [5.776, 6.096, 22.01], [2.278, 7.35, 23.591], [2.277, 6.096, 22.01], [7.443, 3.028, 16.622], [7.44, 8.842, 18.703], [5.773, 2.095, 23.583], [7.504, 4.884, 20.321], [4.023, 0.802, 23.948], [5.492, 7.997, 19.14], [7.524, 9.932, 22.48], [0.525, 4.687, 22.497], [2.272, 3.57, 22.201], [4.087, 9.31, 18.594], [7.522, 3.242, 24.017], [9.272, 2.095, 23.586], [9.275, 3.573, 22.204], [8.148, 2.201, 19.462], [0.589, 3.506, 18.662], [5.616, 2.606, 18.572], [7.524, 8.496, 24.013], [2.268, 0.846, 21.996], [9.279, 6.101, 22.016], [9.272, 0.848, 21.997], [2.277, 8.817, 22.193], [1.006, 3.885, 16.426], [0.522, 3.241, 24.019], [5.773, 0.844, 21.996], [4.002, 5.243, 20.227], [4.025, 4.685, 22.49], [2.155, 0.968, 19.91], [0.478, 4.896, 20.358], [5.882, 6.219, 19.949], [4.026, 8.498, 24.012], [2.103, 6.264, 19.961], [9.263, 6.128, 19.75], [9.346, 0.787, 19.873], [2.27, 10.352, 18.108], [9.332, 4.591, 18.324], [5.776, 7.348, 23.592], [5.435, 8.143, 14.15], [1.353, 7.322, 16.989], [2.047, 5.031, 18.396], [7.522, 0.8, 23.952], [4.028, 6.053, 23.964], [5.864, 5.149, 18.273], [10.288, 1.674, 17.822], [3.712, 5.347, 16.627], [4.026, 9.933, 22.476], [7.675, 7.356, 20.04], [0.486, 2.182, 20.19], [7.526, 6.053, 23.97], [5.783, 10.279, 17.825], [9.276, 8.819, 22.202], [0.654, 10.073, 20.211], [7.399, 3.7, 18.534], [5.775, 3.569, 22.198], [0.533, 6.054, 23.973], [2.272, 2.095, 23.584], [4.316, 2.782, 16.412], [4.1, 3.936, 18.07], [5.991, 1.621, 16.789], [7.716, 10.049, 20.292], [0.527, 9.935, 22.478], [0.52, 0.8, 23.953], [9.278, 7.352, 23.598], [0.815, 8.82, 18.24], [7.524, 4.687, 22.495], [8.679, 8.543, 14.598], [4.023, 3.242, 24.013], [0.53, 8.498, 24.012], [1.847, 5.638, 16.298], [6.936, 8.264, 16.641], [8.494, 7.087, 15.916], [2.202, 1.571, 16.066], [8.868, 7.239, 17.827], [9.542, 0.52, 16.46], [4.275, 9.7, 12.806], [0.944, 7.94, 14.183], [7.691, 10.891, 16.138], [4.006, 8.658, 16.552], [2.352, 6.093, 14.585], [2.586, 2.556, 18.662], [7.411, 5.746, 15.37], [0.338, 9.628, 16.244], [9.258, 3.86, 15.137], [4.939, 5.727, 14.613], [5.522, 9.205, 15.708], [3.844, 10.338, 20.291], [10.822, 7.376, 19.663], [5.083, 0.479, 15.3], [2.701, 7.953, 19.154], [7.655, 2.343, 12.878]]}, "run_times": ["melt and quench of 2 cells with the learned potential PET-MAD, 64 runs (166 atoms): 3,141 to 6,192 s each on 4 vCPUs (AMD EPYC).", "r²SCAN relaxation, 128 runs (166 atoms): 117 to 1,399 s each on 16 vCPUs (AMD EPYC, Intel Xeon).", "HSE06 single point, 4 runs (166 atoms): 472 to 750 s each on 16 vCPUs (AMD EPYC, Intel Xeon)."]}